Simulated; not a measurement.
{"formula": "Ca3BiP", "space_group": "P4/mbm", "property": "refractive index and optical absorption", "method": {"name": "r²SCAN+rVV10 by independent particles, moved to HSE06's gap, without excitons, local fields, phonons or spin–orbit coupling", "program": "dft", "known_error": "In our test on PbTe, whose gap spin–orbit coupling nearly closes, this method falsely made it a solar cell of 28% efficiency."}, "notes": ["The onsets share the error of HSE06's gap. In our tests on 56 compounds of Tl, Pb or Bi, HSE06 without spin–orbit coupling missed the measured gap by 0.5 eV on average, and was usually too wide.", "The remaining notes are on the crystal's structure and ground state.", "The ground state's two gaps alone don't show whether spin–orbit coupling has inverted the bands.", "Without spin–orbit coupling, the gap in r²SCAN+rVV10 of a compound of Pb, Bi or Po can be far wider than the real one, as it is in PbTe and Bi₂Te₃.", "With spin–orbit coupling a gap in r²SCAN+rVV10 is usually too narrow, unless the bands are inverted, so it needn't be nearer the real one than the gap without."], "caution": "Some of these results are doubtful; see the notes after them.", "values": {"refractive_index_at_long_wavelengths": 3.15, "electronic_permittivity": 9.94, "refractive_index_at_589_nm": 3.97, "refractive_index_at_589_nm_by_polarisation": {"across c": 3.91, "along c": 4.09}, "birefringence_at_long_wavelengths": 0.065, "birefringence_at_589_nm": 0.178, "abbe_number": null, "onset_of_direct_absorption_at_1_per_μm_eV": 1.25, "onset_above_band_gap_eV": 0.37, "onset_of_direct_absorption_at_10_per_μm_eV": 1.8, "direct_absorption_at_589_nm_per_μm": 17, "efficiency_of_an_ideal_solar_cell_0.5_μm_thick_by_direct_absorption_percent": 22.7}, "structure": {"cell": {"a": 7.518, "c": 5.466}, "sites": [["Ca", "2a", 0, 0, 0], ["Ca", "4h", 0.1793, 0.6793, 0.5], ["Bi", "2d", 0, 0.5, 0], ["P", "2b", 0, 0, 0.5]], "relaxed_in": "r²SCAN+rVV10", "starting_structure": "a calculated one from the Alexandria database"}, "ground_state": {"method": "r²SCAN+rVV10", "program": "dft", "energy_above_hull_meV_per_atom": 25, "magnetic_order": "none"}, "notes_on_the_results": {"notes": ["Spin–orbit coupling takes much of HSE06's gap, so this spectrum, which lacks it, may be far from the real one.", "Every transition is moved up by 0.07 eV, which makes the least direct gap 0.88 eV, as in HSE06. That is also its band gap.", "The transition across r²SCAN+rVV10's least direct gap, at Γ, is allowed: its Kane energy 2|p|²/m is 1.44 eV, as a mean over polarisations (2.2 across c and 0.00 along c). That is summed over the 2 transitions within about 0.03 eV of the lowest.", "Direct absorption that is under 1 per μm, but can still matter in a thick piece, begins at the least direct gap of 0.88 eV.", "The polarisations' onsets lie close together: their spread, from where one reaches 1 per μm to where all do, is 0.08 eV.", "Up to 8 eV, the mean ε₂, smoothed by 0.1 eV, has a peak of 17 at 2.7 eV.", "Light of 589 nm lies above the direct gap, so the index there is the real part of a complex one, which we haven't tested and which can change fast with the wavelength. The mean index rises by 0.5816 from 656 to 486 nm, for an Abbe number of 5.1, which doesn't count, since the crystal absorbs at or near those wavelengths.", "Sunlight (AM1.5G) offers 52.1 mA/cm² above the band gap of 0.88 eV, of which a film 500 nm thick on a mirror, with no reflection at its front, absorbs 41.9. With only the radiative loss of a perfect absorber with that gap, a film's efficiency would be 22.7%.", "Spin–orbit coupling, which is left out, narrows the least direct gap by 0.36 eV, and may move the onsets by as much. A solar cell's efficiency could be far from this one.", "Spin–orbit coupling may invert these bands, which would make this spectrum's edge false.", "The remaining notes are on the crystal's structure and ground state.", "The crystal lies 25 meV per atom above another structure of this formula, one from OQMD in space group Pnma."]}, "run_times": {"this_property": ["HSE06 single point (10 atoms, 54 k-points): 13 s on 16 vCPUs (AMD EPYC).", "r²SCAN+rVV10 single point with independent-particle optics (10 atoms, 175 k-points, 135 bands, k·p interpolation between the k-points): 73 s on 4 vCPUs (AMD EPYC).", "r²SCAN+rVV10 single point with independent-particle optics (10 atoms, 175 k-points, 1 k-point for the optics, 47 empty bands): 29 s on 4 vCPUs (AMD EPYC).", "Together these used 10 vCPU-minutes."]}}